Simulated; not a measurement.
{"formula": "Ca3Ag4Al2", "space_group": "C2/m", "property": "Bader charges", "method": {"name": "r²SCAN, with Bader's analysis of the density", "program": "our DFT code", "known_error": "In our tests on over 100 crystals, our DFT code's and VASP's mean charges of an element differed by 0.01 e in the median, and by about 0.3 e at most, in perchlorates, where our DFT code's match a calculation with all the electrons."}, "notes": ["Sites are numbered by element in the order of the structure's list, and are given only where an element's atoms differ by 0.05 e or more.", "A Bader charge is not an oxidation state: in a salt it's usually smaller, and in an alloy it also counts how the atoms share the space.", "Our own script averages the atoms' charges, and gives any maximum of the density on a bond between two like atoms of a non-metal or metalloid to those atoms.", "Electrons between the atoms, as in an electride, count as an atom's unless the density has a maximum there."], "structure": {"cell": {"a": 11.051, "b": 4.636, "c": 8.803, "beta": 113.3}, "sites": [["Ca", "2a", 0, 0, 0], ["Ca", "4i", 0.3628, 0, 0.3077], ["Ag", "4i", 0.0919, 0, 0.4161], ["Ag", "4i", 0.2744, 0, 0.9235], ["Al", "4i", 0.3369, 0, 0.664]], "relaxed_in": "r²SCAN", "starting_structure": "a calculated one from the Alexandria database"}, "values": {"mean_charges_e": {"Ca": 1.39, "Ag": -1.33, "Al": 0.57}, "charges_of_unlike_sites_e": {"Ca1": 1.43, "Ca2": 1.37, "Ag1": -1.5, "Ag2": -1.16}, "mean_basin_volumes_Å3": {"Ca": 14.8, "Ag": 31.5, "Al": 18.4}}, "ground_state": {"method": "r²SCAN", "program": "our DFT code", "energy_above_hull_meV_per_atom": 37, "magnetic_order": "none"}, "run_times": {"this_property": ["Our DFT code, r²SCAN single point with Bader charges (9 atoms, 432 k-points): 10 s on 16 vCPUs (AMD EPYC)."]}}